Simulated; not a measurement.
{"formula": "SrPt2Zn2", "space_group": "I4/mmm", "property": "orbital make-up of the electronic states", "method": {"name": "r²SCAN, with Löwdin's projections of the states", "program": "our DFT code", "known_error": "In our tests on 61 crystals, our DFT code and VASP agreed within 0.05 eV on a centre and 1 point on a share nine times in ten, but another choice of orbitals often changes a share by 10 to 60% of itself, and typically moves a centre by 0.1 eV, or by 0.3 for an early metal's d and 0.7 for a metal's p."}, "notes": ["Our DFT code projects the states on free atoms' orbitals, made orthogonal by Löwdin's method, and our own script averages over energy, so counts and shares are approximate.", "A shell's centre is the mean energy of the middle 80% of its filled states, over all its element's atoms, and its marks are the means around their 10% and 90% points. Its count includes its share of the bonds, so a formally empty shell has one too.", "In our tests against measurement (in arXiv:1505.05245 and arXiv:2007.11150), r²SCAN put the d states of Zn and Cd 1.6 to 3.2 eV too high.", "Energies are from the Fermi level, and states are counted down to −12 eV, or −17 for Zn 3d. A shell may have gaps between its marks, so its centre is a mean and needn't be a level. Weight in a distant band can pull a mark far out, and the centre too.", "Densities of states are of both spins, and are converged to about 5%, except beside narrow peaks and in dips. Those at the Fermi level are averaged over about 0.1 eV, so beside a steep edge they take in its tail.", "The empty d shell of Sr is projected on for the shares, and not for the counts.", "The d shell of Sr is wide enough to take in part of the neighbours' states, so its weight at the Fermi level can be too high.", "These states are calculated without spin–orbit coupling, which would split Pt 5d.", "The remaining notes are on the crystal's structure and ground state.", "Another structure of this formula, one from OQMD in space group I4/mmm too but with its atoms arranged differently, lies 58 meV per atom below the crystal."], "caution": "Some of these results are doubtful; see the notes after them.", "structure": {"cell": {"a": 4.296, "c": 10.38}, "sites": [["Sr", "2a", 0, 0, 0], ["Pt", "4d", 0, 0.5, 0.25], ["Zn", "4e", 0, 0, 0.3782]], "relaxed_in": "r²SCAN", "starting_structure": "a calculated one from the Alexandria database"}, "values": {"filled_shells": {"Pt 5d": {"electrons_per_atom": 9.4, "centre_eV": -3.35, "lower_mark_eV": -5.5, "upper_mark_eV": -2.0}, "Zn 3d": {"electrons_per_atom": 10.0, "centre_eV": -7.56, "lower_mark_eV": -7.8, "upper_mark_eV": -6.9}}, "states_at_the_fermi_level_per_eV_per_atom": 0.34, "mean_states_per_eV_per_atom_in_ranges_from_the_fermi_level": {"−1.5 to 0 eV": 0.26, "−0.3 to 0 eV": 0.14, "0 to 0.3 eV": 0.61, "0 to 1.5 eV": 0.52}, "shares_at_the_fermi_level_percent": {"Sr 4d": 32, "Pt 5d": 16, "Zn 3d": 1, "the rest": 51}, "states_at_the_fermi_level_per_eV_per_atom_of_its_element": {"Sr 4d": 0.54, "Pt 5d": 0.13, "Zn 3d": 0.009}}, "ground_state": {"method": "r²SCAN", "program": "our DFT code", "energy_above_hull_meV_per_atom": 72, "magnetic_order": "none"}, "notes_on_the_results": {"notes": ["Within 1.5 eV of the Fermi level the density of states, per eV and atom and averaged over about 0.1 eV, is highest (0.64) at +0.25 eV. Within 1.5 eV of the Fermi level it is lowest (0.090) at −0.25 eV.", "The rest of the states lies in shells that aren't named, such as most elements' outer s, or in no orbital, as between the atoms. At the Fermi level it is so large that the named shells are a poor description. Most metals' empty p shells aren't projected on, so their neighbours' counts and shares take in part of that weight."]}, "run_times": {"this_property": ["Our DFT code, r²SCAN single point with density of states, 2 runs (5 atoms, 9×9×9 k-mesh, 17×17×17 k-mesh for the density of states): 33 to 37 s each on 4 vCPUs (AMD EPYC).", "Of these, the runs added for the analysis of the shells (methods run: r²SCAN) used 2.5 vCPU-minutes.", "Of these, the runs added for the analysis of the Fermi level (methods run: r²SCAN) used 2.2 vCPU-minutes.", "A calculation may also rest on runs that weren't added for it."]}}